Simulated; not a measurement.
{"formula": "AlSb", "space_group": "F-43m", "property": "point defect", "of": {"defect": "Be on Al's site"}, "method": {"name": "r²SCAN+rVV10 supercell at one k-point, searched from several starting structures in PBEsol, corrected for its size, and set against HSE06's band edges, with the energies of the states that are stable or nearly so from a larger supercell of 128 atoms", "program": "VASP 6.6.1, with our DFT code for the band edges and the permittivity, and pydefect 0.10.1 for the correction", "known_error": "Twenty-four acceptors' levels were 0.26 eV from measured ones on average, and mostly too deep; formation energies were 0.5 eV off for Schottky and Frenkel pairs, nearly all in halides, and a like calculation of neutral oxygen vacancies was 0.8 eV off; those tests had no larger supercell, with which 21 acceptors' error fell from 0.22 to 0.16 eV."}, "notes": ["Charges from +1 to −1 were calculated, in a supercell of 54 atoms whose images lie 13.1 Å apart. There, at one mean-value k-point, away from Γ, VASP relaxed six defect structures with PBEsol, and then, with r²SCAN+rVV10, the best at each charge that the defect held. A relaxation stops, often at its first step in the second functional, once it is predicted to gain under 4 meV more in the first or 8 meV in the second, and that gain is counted. One that runs out of steps may have up to 50 meV left. The size correction (after Kumagai and Oba) uses a static permittivity of 11.4.", "Only the nearest neighbours are listed, so longer bonds may be left out.", "The remaining notes are on the crystal's structure and ground state.", "The gap in r²SCAN+rVV10 is typically 20 to 30% too narrow, by our tests.", "With spin–orbit coupling a gap in r²SCAN+rVV10 is usually too narrow, so it needn't be nearer the real one than the gap without."], "values": {"host_band_gap_eV": 1.76, "stable_charges": [0, -1], "transition_levels": [{"charges": "0/-1", "above_valence_band_eV": 0.06, "below_conduction_band_eV": 1.71, "kind": "shallow acceptor"}], "formation_energy_with_fermi_level_at_valence_band_top_eV": {"0": 0.8, "-1": 0.86}, "formation_energy_with_fermi_level_in_mid_gap_eV": -0.02, "growth_for_these_energies": {"favours_the_defect": "most", "chemical_potentials_from_elements_at_0_K_eV": {"Be": 0.0, "Al": -0.48}, "in_equilibrium_with": ["elemental Be", "elemental Sb"]}}, "structure": {"cell": {"a": 6.158}, "sites": [["Al", "4a", 0, 0, 0], ["Sb", "4c", 0.25, 0.25, 0.25]], "relaxed_in": "r²SCAN+rVV10", "starting_structure": "a measured one from the Crystallography Open Database"}, "ground_state": {"method": "r²SCAN+rVV10", "program": "our DFT code", "energy_above_hull_meV_per_atom": 0, "magnetic_order": "none"}, "notes_on_the_results": {"notes": ["Aligned by the mean electrostatic potential, HSE06's valence-band top lies 0.21 eV below r²SCAN+rVV10's, and its conduction-band bottom 0.13 eV above r²SCAN+rVV10's, whose gap is 1.42 eV with the supercell's settings. These values leave out spin–orbit coupling, which narrows the ground state's gap by 0.21 eV. Unless it is said below, a deep level stays put while those edges move, so its depth changes by that edge's shift.", "With r²SCAN+rVV10, VASP also relaxed the states that are stable or nearly so in a larger supercell, of 128 atoms whose images lie 17.4 Å apart, and corrected them likewise. That changed their energies by −0.02 eV at −1. The results include those changes, while the structures and any other state's energy are the first cell's. Counting from the valence-band top, the first cell alone gave (0/−1) shallow, about 0.056 eV from the valence-band top by a hydrogen-like model.", "The level (0/−1) is shallow: no deeper state of its hole was found by a search that began in PBEsol, and a hydrogen-like model with a calculated band mass of 0.54 free-electron masses binds it by roughly 0.056 eV.", "At a charge of −1, it has 4 Sb at 2.48 Å, where Al had 4 Sb at 2.67 Å.", "With the Fermi level less than 0.90 eV below the conduction-band bottom its energy is below zero, so it would form until it had pushed the Fermi level back."]}, "run_times": {"this_property": ["Our DFT code, r²SCAN single point, 2 runs (2 atoms): 2 s (6×6×6 k-mesh) and 2 s (9×9×9 k-mesh) on 4 vCPUs (AMD EPYC).", "Our DFT code, r²SCAN single point with band energies, 3 runs (2 atoms): from 2 s (6×6×6 k-mesh, bands at 46 k-points) to 3 s (6×6×6 k-mesh, bands at 19 k-points) on 4 vCPUs (AMD EPYC), summing to 7 s.", "Our DFT code, HSE06 single point with band energies (2 atoms, 6×6×6 k-mesh, bands at 3 k-points): 6 s on 16 vCPUs (AMD EPYC).", "Our DFT code, r²SCAN DFPT Γ-point phonons, permittivity and Born charges with their ground state (2 atoms, 6×6×6 k-mesh, 11×11×11 k-mesh for the density and further k-points of its own for the field's response): 11 s on 4 vCPUs (AMD EPYC).", "pydefect, finite-size charge corrections, 6 runs: 2 to 3 s each on 4 vCPUs, summing to 13 s.", "Its runs, timed or not, include those on the perfect crystal, and any on an element, but not those behind its hull of competing phases."]}}